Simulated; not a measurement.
{"formula": "Mg2RhSn2", "space_group": "C2/m", "property": "orbital make-up of the electronic states", "method": {"name": "r²SCAN, with Löwdin's projections of the states", "program": "our DFT code", "known_error": "In our tests on 61 crystals, our DFT code and VASP agreed within 0.05 eV on a centre and 1 point on a share nine times in ten, but another choice of orbitals often changes a share by 10 to 60% of itself, and typically moves a centre by 0.1 eV, or by 0.3 for an early metal's d and 0.7 for a metal's p."}, "notes": ["Our DFT code projects the states on free atoms' orbitals, made orthogonal by Löwdin's method, and our own script averages over energy, so counts and shares are approximate.", "A shell's centre is the mean energy of the middle 80% of its filled states, over all its element's atoms, and its marks are the means around their 10% and 90% points. Its count includes its share of the bonds, so a formally empty shell has one too.", "Energies are from the Fermi level, and states are counted down to −12 eV, or −17 for Sn 5s and Sn 5p. A shell may have gaps between its marks, so its centre is a mean and needn't be a level. Weight in a distant band can pull a mark far out, and the centre too.", "Densities of states are of both spins, and are converged to about 5%, except beside narrow peaks and in dips. Those at the Fermi level are averaged over about 0.1 eV, so beside a steep edge they take in its tail.", "The rest of the states lies in shells that aren't named, such as most elements' outer s, or in no orbital, as between the atoms. Most metals' empty p shells aren't projected on, so their neighbours' counts and shares take in part of that weight.", "These states are calculated without spin–orbit coupling, which would split Sn 5p."], "values": {"filled_shells": {"Rh 4d": {"electrons_per_atom": 8.7, "centre_eV": -2.5, "lower_mark_eV": -4.1, "upper_mark_eV": -1.2}, "Sn 5s": {"electrons_per_atom": 1.6, "centre_eV": -7.61, "lower_mark_eV": -9.7, "upper_mark_eV": -2.7}, "Sn 5p": {"electrons_per_atom": 3.2, "centre_eV": -3.0, "lower_mark_eV": -6.2, "upper_mark_eV": -0.6}}, "states_at_the_fermi_level_per_eV_per_atom": 0.37, "mean_states_per_eV_per_atom_in_ranges_from_the_fermi_level": {"−1.5 to 0 eV": 0.45, "−0.3 to 0 eV": 0.38, "0 to 0.3 eV": 0.36, "0 to 1.5 eV": 0.32}, "shares_at_the_fermi_level_percent": {"Sn 5p": 53, "Rh 4d": 23, "Sn 5s": 4, "the rest": 20}, "states_at_the_fermi_level_per_eV_per_atom_of_its_element": {"Rh 4d": 0.42, "Sn 5s": 0.04, "Sn 5p": 0.48}}, "structure": {"cell": {"a": 9.986, "b": 4.243, "c": 10.974, "beta": 112.77}, "sites": [["Mg", "4i", 0.0189, 0, 0.1849], ["Mg", "4i", 0.1814, 0, 0.6408], ["Rh", "4i", 0.2983, 0, 0.1774], ["Sn", "4i", 0.3407, 0, 0.9492], ["Sn", "4i", 0.4549, 0, 0.6094]], "relaxed_in": "r²SCAN", "starting_structure": "a calculated one from the Alexandria database"}, "ground_state": {"method": "r²SCAN", "program": "our DFT code", "energy_above_hull_meV_per_atom": 63, "magnetic_order": "none"}, "notes_on_the_results": {"notes": ["Within 1.5 eV of the Fermi level the density of states, per eV and atom and averaged over about 0.1 eV, is highest (0.60) at the lower end of that range. Within 1.5 eV of the Fermi level it is lowest (0.21) at +1.35 eV."]}, "run_times": {"this_property": ["Our DFT code, r²SCAN single point with density of states (10 atoms, 9×9×9 k-mesh, 17×17×17 k-mesh for the density of states): 2.0 min on 16 vCPUs (AMD EPYC)."]}}